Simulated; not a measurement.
{"formula": "LaMoB4", "space_group": "Pbam", "property": "Bader charges", "method": {"name": "r²SCAN, with Bader's analysis of the density", "program": "our DFT code", "known_error": "In our tests on over 100 crystals, our DFT code's and VASP's mean charges of an element differed by 0.01 e in the median, and by about 0.3 e at most, in perchlorates, where our DFT code's match a calculation with all the electrons."}, "notes": ["Sites are numbered by element in the order of the structure's list, and are given only where an element's atoms differ by 0.05 e or more.", "A Bader charge is not an oxidation state: in a salt it's usually smaller, and in an alloy it also counts how the atoms share the space.", "Our own script averages the atoms' charges, and gives any maximum of the density on a bond between two like atoms of a non-metal or metalloid to those atoms.", "The remaining notes are on the crystal's structure and ground state.", "In an intermetallic compound, boride, carbide or silicide of a transition metal, the gap in r²SCAN can be too wide as well as too narrow."], "structure": {"cell": {"a": 6.174, "b": 11.961, "c": 3.769}, "sites": [["La", "4g", 0.1239, 0.1508, 0], ["Mo", "4g", 0.1244, 0.4191, 0], ["B", "4h", 0.0235, 0.6881, 0.5], ["B", "4h", 0.1111, 0.5454, 0.5], ["B", "4h", 0.1413, 0.9674, 0.5], ["B", "4h", 0.2241, 0.8185, 0.5]], "relaxed_in": "r²SCAN", "starting_structure": "a calculated one from the Alexandria database"}, "values": {"mean_charges_e": {"La": 1.56, "Mo": 0.77, "B": -0.58}, "charges_of_unlike_sites_e": {"B1": -0.58, "B2": -0.58, "B3": -0.55, "B4": -0.62}, "mean_basin_volumes_Å3": {"La": 17.9, "Mo": 13.7, "B": 9.5}}, "ground_state": {"method": "r²SCAN", "program": "our DFT code", "energy_above_hull_meV_per_atom": 43, "magnetic_order": "none"}, "run_times": {"this_property": ["Our DFT code, r²SCAN single point with Bader charges (24 atoms, 150 k-points): 12 s on 16 vCPUs (AMD EPYC)."]}}